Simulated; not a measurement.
{"formula": "GaVO4", "space_group": "I-4", "property": "spin–orbit splittings at the band edges", "method": {"name": "r²SCAN with spin–orbit coupling", "program": "dft", "known_error": "In our tests on 11 semiconductors with no atom heavier than tellurium, r²SCAN's split-off energies were typically 5% under the measured ones (in Carrier and Wei, arXiv:cond-mat/0403409), while its gaps are usually too narrow, and its spin splittings have had only one test against measurement (Sakano et al., arXiv:1205.3005)."}, "notes": ["The bands, and so the gap, were made self-consistent with spin–orbit coupling, with no atom moved.", "Coordinates of k are in the reciprocal axes of the conventional cell.", "The remaining notes are on the crystal's structure and ground state.", "In our tests on thirteen oxides of pentavalent V, the gap in r²SCAN was from 13% narrower than the measured one to 30% wider, and more often wider."], "structure": {"cell": {"a": 5.391, "c": 8.034}, "sites": [["Ga", "2a", 0, 0, 0], ["V", "2c", 0, 0.5, 0.25], ["O", "8g", 0.0981, 0.2597, 0.1292]], "relaxed_in": "r²SCAN", "starting_structure": "a calculated one, made by putting other elements into a structure from the Materials Project or the Crystallography Open Database and relaxing it with the learned potential PET-OMat"}, "values": {"r²SCAN_gap_without_the_coupling_eV": 3.78, "r²SCAN_gap_with_the_coupling_eV": 3.78, "valence_top_at": "Γ", "conduction_bottom_at": "zone-boundary point k = (0, 0, 1)", "valence_spin_splitting_meV": 0, "valence_spin_splitting_coefficient_α_eV_Å": "under 0.05", "conduction_spin_splitting_meV": 0, "conduction_spin_splitting_coefficient_α_eV_Å": "under 0.05"}, "ground_state": {"method": "r²SCAN", "program": "dft", "energy_above_hull_meV_per_atom": 37, "magnetic_order": "none"}, "notes_on_the_results": {"notes": ["Without the coupling, the valence edge at Γ has three levels within 298 meV. With it, the second pair of levels there lies 9.4 meV lower than the first, and the third 303 meV lower. The closest fit to one threefold level has a split-off energy of 14 meV. That doesn't count as a value, since unrelated levels can fit so small an energy by chance.", "Without the coupling, the conduction edge isn't a threefold level that lies clear of the other bands, so it gets no split-off energy.", "Spins at the valence edge: the band's two branches lie within 1 meV of each other. Near Γ they have no splitting that is linear in k, or one with a coefficient under 0.05 eV Å. The fit gives about 0.005, which is too small to be resolved here.", "Spins at the conduction edge: the band's two branches lie within 1 meV of each other. Near the zone-boundary point k = (0, 0, 1) they have no splitting that is linear in k, or one with a coefficient under 0.05 eV Å. The fit gives about 0.020, which is too small to be resolved here.", "The remaining notes are on the crystal's structure and ground state.", "The crystal lies 37 meV per atom above another structure of this formula, one built by analogy with a form of InVO₄, in space group Cmcm."]}, "run_times": {"this_property": ["r²SCAN+SOC single point with band energies (6 atoms, 75 k-points, with a search for the band edges over many further k-points): 11 s on 16 vCPUs (AMD EPYC)."]}}